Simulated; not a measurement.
{"material": "K(110) on LiAlO₂(100) (γ-LiAlO₂ structure)", "family": "metal films on oxides and halides", "design": {"metal": "K(110)", "substrate": "LiAlO2(100)"}, "interface": "K(110) on LiAlO₂(100) (γ-LiAlO₂ structure)", "metal_structure": "bcc", "model": "A clean film on a clean face, at 0 K. It is strained to a common cell with at least six of its atoms to a layer, and never to a smaller one or a multiple of that, even where the two lattices match, so it usually meets the face at many different sites. The work of adhesion is the work to part them, or twice the metal's surface energy if that is less. The contact angle follows from it by the Young–Dupré equation.", "method": "r²SCAN+rVV10 with PAW, in the DFT code. The learned potential PET-MAD searched for the face's reconstruction and the film's placing, and DFT relaxed the lowest that it found, with the ceramic's lower half held and the film's outer layers rigid. There is no dipole correction. The search had left different reconstructions on the slab's top and its underside, and the film was laid on each. The first is the top's, and the second is the underside's, copied to the top. The work is counted from the more stable interface, which is the second, to the lower of the two bare slabs and of the two free films. The structures, the distances and the work before the sides relax are that interface's. The ceramic's surface energy is that of a slab with the lower of those two reconstructions on both sides, by r²SCAN+rVV10, with its own PAW datasets and a smooth cutoff centred on 540 eV. The metal's surface energy is for the film's own strain, by r²SCAN+rVV10, with its own PAW datasets and a smooth cutoff centred on 300 eV. The crystal was strained in the plane as the film is, and its planes' spacing was relaxed. A slab of eight such planes, with one cell in the plane and so no room to reconstruct, was relaxed, and counted from that crystal. With no strain that method gives 0.14 J/m², against 0.13 at 450 eV in the DFT code. Each material's crystal and the ceramic's surface energy were calculated once beforehand, and aren't among this design's timed runs. The crystals are from the DFT code.", "check_against_measurements": {"summary": "The work of adhesion was compared with published wetting, mostly read at second hand (Harding 1970, Ogino 1973, Li 1992, Gladkikh 2015, and others). Nearly all is of liquid drops, whose works were divided by 0.78, the median ratio of the liquids' measured tensions to the calculated surface energies. On 46 pairs, changes were 0.73 J/m² off, against 0.84 for predicting none, but changes of substrate alone were no better than predicting none, and Fe, Co and Ni on silica came out about 1 J/m² too low. So the least change is supported only for a change of metal. A single contact angle, fitted to all pairs, does better, at 0.60. Pairs that reacted in the laboratory were left out, though some are allowed here, such as Ti on MgO. The angle was not scored, and the height and the barrier are unchecked. Three pairs that were found later, on Y₂O₃ and BaTiO₃, were missed by 0.4 to 0.6 J/m², and leave those figures nearly as they are. Only 16 of the listed crystals were compared, so the rest are unchecked, as are films of Sb, Bi and compounds.", "properties": {"work of adhesion": {"bar": "missed, with an error in a change of 0.73 J/m² where at most 0.45 was allowed, and 73% of signs right where 80% were needed", "least_change_taken_as_resolved": "0.8 J/m²"}}, "failed": {"a work of adhesion's change between two substrates": "an error in a change of 0.68 J/m², against a bar of 0.45 and 0.60 for predicting no change"}}, "caution": "Some of these results are doubtful; see the notes after them.", "work_of_adhesion_J_per_m2": 0.3, "work_to_part_J_per_m2": 0.3, "work_to_part_before_sides_relax_J_per_m2": 1.28, "work_to_part_by_PET_MAD_J_per_m2": null, "given_back_as_sides_relax_J_per_m2": {"film": 0.03, "ceramic": 0.95}, "contact_angle_degrees": 10, "metal_surface_energy_J_per_m2": 0.15, "ceramic_surface_energy_mean_of_both_faces_J_per_m2": 1.15, "first_layer_above_highest_ceramic_atom_angstrom": 2.01, "first_layer_to_nearest_ceramic_atom": {"K–O": {"least_angstrom": 2.62, "mean_angstrom": 2.71, "film_atoms": 7, "film_atoms_near_the_least": 7, "near_means_within_angstrom": 0.35}, "K–Al": {"least_angstrom": 3.15, "mean_angstrom": 3.39, "film_atoms": 7, "film_atoms_near_the_least": 6, "near_means_within_angstrom": 0.35}, "K–Li": {"least_angstrom": 2.65, "mean_angstrom": 3.09, "film_atoms": 7, "film_atoms_near_the_least": 4, "near_means_within_angstrom": 0.35}}, "in_the_top_angstrom_of_a_cell_of_the_bare_face": "4 O, 2 Li and 2 Al, for the reconstruction under the film", "area_angstrom2": 128.2, "film_principal_strains": [0.0113, -0.0887], "angle_as_laid_between_film_shortest_in_plane_bond_and_face_shortest_repeat_degrees": 50.5, "k_mesh": [5, 1, 1], "electron_barrier_with_HSE06_edges_eV": 1.92, "ceramic_HSE06_gap_on_its_mesh_eV": 6.6, "barrier_range_over_the_middle_atoms_eV": 0.58, "barrier_definition": "The bulk's HSE06 conduction edge, lined up on the electrostatic potential at the slab's middle atoms, less the slab's r²SCAN+rVV10 Fermi level. The range is the span of those atoms' line-ups. That span is between single sites of a thin, relaxed slab, and isn't the mean's error. In 173 test designs the innermost atoms alone moved the mean by at most about 0.25 eV.", "crystals": ["LiAlO₂ is indexed in P41212, with a = 5.143 Å, c = 6.233 Å, as DFT relaxed it. It started from the Crystallography Open Database's entry 4002659, which PET-MAD relaxed first."], "structure_relaxed_by_PET_MAD": {"cell_angstrom": [[5.143, 0.0, 0.0], [0.0, 24.932, 0.0], [0.0, 0.0, 33.16]], "elements": ["O", "O", "O", "O", "Al", "Al", "Al", "Al", "Li", "Li", "Li", "Li", "O", "O", "O", "O", "O", "O", "O", "O", "Li", "Li", "Li", "Li", "Al", "Al", "Al", "Al", "O", "O", "O", "O", "O", "O", "O", "O", "Al", "Al", "Al", "Al", "Li", "Li", "Li", "Li", "O", "O", "O", "O", "O", "O", "O", "O", "Li", "Li", "Li", "Li", "Al", "Al", "Al", "Al", "O", "O", "O", "O", "O", "O", "O", "O", "Al", "Al", "Al", "Al", "Li", "Li", "Li", "Li", "O", "O", "O", "O", "O", "O", "O", "O", "Li", "Li", "Li", "Li", "Al", "Al", "Al", "Al", "O", "O", "O", "O", "O", "O", "O", "O", "Al", "Al", "Al", "Al", "Li", "Li", "Li", "Li", "O", "O", "O", "O", "O", "O", "O", "O", "Li", "Li", "Li", "Li", "Al", "Al", "Al", "Al", "O", "O", "O", "O", "K", "K", "K", "K", "K", "K", "K", "K", "K", "K", "K", "K", "K", "K", "K", "K", "K", "K", "K", "K", "K", "K", "K", "K", "K", "K", "K", "K"], "positions_angstrom": [[3.556, 4.711, 5.5], [3.556, 10.944, 5.5], [3.556, 17.177, 5.5], [3.556, 23.41, 5.5], [1.791, 1.472, 5.856], [1.791, 7.705, 5.856], [1.791, 13.938, 5.856], [1.791, 20.171, 5.856], [1.772, 4.626, 5.553], [1.772, 10.859, 5.553], [1.772, 17.092, 5.553], [1.772, 23.325, 5.553], [3.462, 1.396, 5.662], [3.462, 7.628, 5.662], [3.462, 13.862, 5.662], [3.462, 20.094, 5.662], [0.86, 0.061, 5.994], [0.86, 6.294, 5.994], [0.86, 12.527, 5.994], [0.86, 18.76, 5.994], [4.214, 3.12, 5.992], [4.214, 9.353, 5.992], [4.214, 15.586, 5.992], [4.214, 21.819, 5.992], [4.23, 24.81, 6.153], [4.23, 6.111, 6.153], [4.23, 12.344, 6.153], [4.23, 18.577, 6.153], [1.057, 2.955, 6.252], [1.057, 9.188, 6.252], [1.057, 15.421, 6.252], [1.057, 21.654, 6.252], [4.117, 6.112, 7.959], [4.117, 12.345, 7.959], [4.117, 18.578, 7.959], [4.117, 24.811, 7.959], [0.855, 3.137, 8.02], [0.855, 9.37, 8.02], [0.855, 15.603, 8.02], [0.855, 21.836, 8.02], [0.889, 24.889, 8.099], [0.889, 6.19, 8.099], [0.889, 12.423, 8.099], [0.889, 18.656, 8.099], [4.273, 3.225, 8.186], [4.273, 9.458, 8.186], [4.273, 15.691, 8.186], [4.273, 21.924, 8.186], [1.718, 4.545, 8.563], [1.718, 10.778, 8.563], [1.718, 17.011, 8.563], [1.718, 23.244, 8.563], [3.53, 1.558, 8.671], [3.53, 7.791, 8.671], [3.53, 14.024, 8.671], [3.53, 20.257, 8.671], [3.472, 4.675, 8.729], [3.472, 10.908, 8.729], [3.472, 17.141, 8.729], [3.472, 23.374, 8.729], [1.504, 1.688, 8.777], [1.504, 7.921, 8.777], [1.504, 14.154, 8.777], [1.504, 20.387, 8.777], [3.611, 4.803, 10.497], [3.608, 11.022, 10.498], [3.607, 17.26, 10.492], [3.607, 23.495, 10.49], [1.644, 1.572, 10.549], [1.664, 7.788, 10.529], [1.638, 14.022, 10.545], [1.636, 20.266, 10.55], [1.611, 4.662, 10.601], [1.615, 10.883, 10.606], [1.614, 17.132, 10.605], [1.613, 23.367, 10.606], [3.389, 1.444, 10.827], [3.408, 7.67, 10.731], [3.38, 13.899, 10.862], [3.38, 20.139, 10.855], [0.836, 0.121, 11.092], [0.839, 6.353, 11.101], [0.834, 12.575, 11.098], [0.831, 18.814, 11.094], [4.233, 3.143, 11.169], [4.213, 9.337, 11.195], [4.242, 15.608, 11.158], [4.234, 21.845, 11.165], [4.25, -0.026, 11.279], [4.238, 6.234, 11.274], [4.253, 12.423, 11.297], [4.25, 18.663, 11.293], [1.017, 2.991, 11.379], [1.037, 9.196, 11.365], [1.02, 15.45, 11.365], [1.011, 21.689, 11.377], [4.064, 6.108, 13.044], [4.057, 12.318, 13.07], [4.055, 18.541, 13.058], [4.065, 24.777, 13.04], [0.888, 3.058, 13.178], [0.904, 9.237, 13.14], [0.892, 15.5, 13.161], [0.884, 21.749, 13.178], [0.93, 0.05, 13.226], [0.98, 6.277, 13.089], [0.943, 12.467, 13.289], [0.924, 18.726, 13.282], [4.258, 3.216, 13.36], [4.284, 9.427, 13.324], [4.263, 15.65, 13.346], [4.255, 21.904, 13.38], [1.677, 4.564, 13.72], [1.7, 10.717, 13.732], [1.679, 16.983, 13.755], [1.67, 23.244, 13.752], [3.265, 1.574, 13.148], [3.328, 7.786, 13.639], [3.207, 14.071, 13.003], [3.221, 20.292, 13.042], [3.408, 4.677, 13.785], [3.429, 10.86, 13.798], [3.414, 17.106, 13.822], [3.403, 23.371, 13.824], [1.577, 1.659, 13.901], [1.489, 7.859, 14.0], [1.578, 14.107, 13.896], [1.576, 20.35, 13.893], [6.019, 30.985, 15.951], [8.269, 26.992, 16.008], [6.046, 23.699, 16.341], [3.702, 38.767, 15.662], [6.279, 34.833, 16.262], [3.504, 45.27, 15.768], [6.188, 41.85, 16.422], [7.969, 30.324, 19.867], [5.568, 26.871, 20.125], [3.251, 23.438, 20.106], [6.5, 37.89, 19.786], [4.241, 34.184, 20.103], [6.019, 44.933, 19.906], [3.704, 41.366, 20.261], [4.876, 30.356, 23.911], [7.815, 26.795, 23.911], [5.611, 23.233, 23.911], [4.142, 37.48, 23.911], [7.08, 33.918, 23.911], [3.407, 44.603, 23.911], [6.346, 41.041, 23.911], [7.448, 30.356, 27.66], [5.244, 26.795, 27.66], [3.04, 23.233, 27.66], [6.713, 37.48, 27.66], [4.509, 33.918, 27.66], [5.978, 44.603, 27.66], [3.774, 41.042, 27.66]]}, "structure_relaxed_by_DFT": {"cell_angstrom": [[5.143, 0.0, 0.0], [0.0, 24.932, 0.0], [0.0, 0.0, 33.16]], "elements": ["O", "O", "O", "O", "Al", "Al", "Al", "Al", "Li", "Li", "Li", "Li", "O", "O", "O", "O", "O", "O", "O", "O", "Li", "Li", "Li", "Li", "Al", "Al", "Al", "Al", "O", "O", "O", "O", "O", "O", "O", "O", "Al", "Al", "Al", "Al", "Li", "Li", "Li", "Li", "O", "O", "O", "O", "O", "O", "O", "O", "Li", "Li", "Li", "Li", "Al", "Al", "Al", "Al", "O", "O", "O", "O", "O", "O", "O", "O", "Al", "Al", "Al", "Al", "Li", "Li", "Li", "Li", "O", "O", "O", "O", "O", "O", "O", "O", "Li", "Li", "Li", "Li", "Al", "Al", "Al", "Al", "O", "O", "O", "O", "O", "O", "O", "O", "Al", "Al", "Al", "Al", "Li", "Li", "Li", "Li", "O", "O", "O", "O", "O", "O", "O", "O", "Li", "Li", "Li", "Li", "Al", "Al", "Al", "Al", "O", "O", "O", "O", "K", "K", "K", "K", "K", "K", "K", "K", "K", "K", "K", "K", "K", "K", "K", "K", "K", "K", "K", "K", "K", "K", "K", "K", "K", "K", "K", "K"], "positions_angstrom": [[3.556, 4.711, 5.5], [3.556, 10.944, 5.5], [3.556, 17.177, 5.5], [3.556, 23.41, 5.5], [1.791, 1.472, 5.856], [1.791, 7.705, 5.856], [1.791, 13.938, 5.856], [1.791, 20.171, 5.856], [1.772, 4.626, 5.553], [1.772, 10.859, 5.553], [1.772, 17.092, 5.553], [1.772, 23.325, 5.553], [3.462, 1.396, 5.662], [3.462, 7.628, 5.662], [3.462, 13.862, 5.662], [3.462, 20.094, 5.662], [0.86, 0.061, 5.994], [0.86, 6.294, 5.994], [0.86, 12.527, 5.994], [0.86, 18.76, 5.994], [4.214, 3.12, 5.992], [4.214, 9.353, 5.992], [4.214, 15.586, 5.992], [4.214, 21.819, 5.992], [4.23, 24.81, 6.153], [4.23, 6.111, 6.153], [4.23, 12.344, 6.153], [4.23, 18.577, 6.153], [1.057, 2.955, 6.252], [1.057, 9.188, 6.252], [1.057, 15.421, 6.252], [1.057, 21.654, 6.252], [4.117, 6.112, 7.959], [4.117, 12.345, 7.959], [4.117, 18.578, 7.959], [4.117, 24.811, 7.959], [0.855, 3.137, 8.02], [0.855, 9.37, 8.02], [0.855, 15.603, 8.02], [0.855, 21.836, 8.02], [0.889, 24.889, 8.099], [0.889, 6.19, 8.099], [0.889, 12.423, 8.099], [0.889, 18.656, 8.099], [4.273, 3.225, 8.186], [4.273, 9.458, 8.186], [4.273, 15.691, 8.186], [4.273, 21.924, 8.186], [1.718, 4.545, 8.563], [1.718, 10.778, 8.563], [1.718, 17.011, 8.563], [1.718, 23.244, 8.563], [3.53, 1.558, 8.671], [3.53, 7.791, 8.671], [3.53, 14.024, 8.671], [3.53, 20.257, 8.671], [3.472, 4.675, 8.729], [3.472, 10.908, 8.729], [3.472, 17.141, 8.729], [3.472, 23.374, 8.729], [1.504, 1.688, 8.777], [1.504, 7.921, 8.777], [1.504, 14.154, 8.777], [1.504, 20.387, 8.777], [3.609, 4.8, 10.489], [3.605, 11.02, 10.49], [3.601, 17.258, 10.484], [3.602, 23.491, 10.481], [1.636, 1.568, 10.555], [1.663, 7.785, 10.534], [1.631, 14.016, 10.55], [1.623, 20.259, 10.552], [1.62, 4.662, 10.632], [1.622, 10.886, 10.635], [1.625, 17.132, 10.643], [1.622, 23.368, 10.64], [3.382, 1.435, 10.814], [3.408, 7.659, 10.71], [3.375, 13.888, 10.843], [3.367, 20.128, 10.844], [0.824, 0.113, 11.071], [0.834, 6.347, 11.084], [0.824, 12.566, 11.08], [0.815, 18.806, 11.073], [4.212, 3.151, 11.21], [4.185, 9.339, 11.236], [4.223, 15.616, 11.183], [4.213, 21.854, 11.197], [4.238, -0.038, 11.291], [4.231, 6.226, 11.289], [4.243, 12.412, 11.314], [4.233, 18.65, 11.313], [1.004, 2.993, 11.352], [1.03, 9.203, 11.332], [1.013, 15.452, 11.333], [1.0, 21.692, 11.342], [4.079, 6.11, 13.048], [4.053, 12.334, 13.076], [4.047, 18.559, 13.064], [4.064, 24.778, 13.038], [0.887, 3.081, 13.161], [0.909, 9.263, 13.112], [0.886, 15.538, 13.135], [0.874, 21.778, 13.148], [0.928, 0.058, 13.213], [0.994, 6.289, 13.063], [0.945, 12.478, 13.31], [0.927, 18.734, 13.266], [4.255, 3.237, 13.327], [4.286, 9.457, 13.283], [4.258, 15.687, 13.295], [4.242, 21.928, 13.317], [1.69, 4.586, 13.654], [1.714, 10.738, 13.676], [1.692, 17.016, 13.678], [1.674, 23.268, 13.675], [3.273, 1.579, 13.138], [3.356, 7.799, 13.682], [3.2, 14.094, 12.985], [3.202, 20.31, 12.995], [3.426, 4.699, 13.862], [3.449, 10.88, 13.88], [3.44, 17.134, 13.936], [3.418, 23.39, 13.913], [1.583, 1.675, 13.865], [1.511, 7.876, 13.949], [1.572, 14.138, 13.866], [1.566, 20.374, 13.859], [6.07, 31.004, 15.871], [8.293, 26.979, 15.935], [6.107, 23.712, 16.238], [3.79, 38.825, 15.557], [6.315, 34.793, 16.191], [3.657, 45.239, 15.612], [6.231, 41.938, 16.322], [7.849, 30.453, 19.748], [5.475, 26.979, 20.118], [3.258, 23.444, 19.965], [6.641, 37.779, 19.816], [4.321, 34.212, 20.088], [6.029, 44.894, 20.047], [3.735, 41.346, 20.079], [4.885, 30.365, 23.903], [7.823, 26.803, 23.903], [5.619, 23.242, 23.903], [4.15, 37.488, 23.903], [7.089, 33.927, 23.903], [3.415, 44.612, 23.903], [6.354, 41.05, 23.903], [7.456, 30.365, 27.652], [5.252, 26.803, 27.652], [3.048, 23.242, 27.652], [6.721, 37.489, 27.652], [4.517, 33.927, 27.652], [5.987, 44.612, 27.652], [3.783, 41.05, 27.652]]}, "notes_on_the_results": {"warnings": ["The first layer's atoms have moved sideways against one another by 0.7 Å in rms, so that layer has turned or rearranged under the rest of the film, and the results are for that structure.", "The ceramic's top, from which the height is taken, is at its highest O, and 0.22 Å above the bare face's. Of the atoms in its outer 1 Å, 7 of 16 O have risen by 0.10 to 0.22 Å, 4 of 8 Al have risen by 0.50 to 0.58 Å and 4 of 8 Li have sunk by 0.23 to 0.72 Å. The rest have kept their heights within 0.1 Å.", "The interface on the other reconstruction lies within 0.1 J/m² of this one, which is too near to tell which would form. It has a barrier of 0.76 eV.", "The film lies on a reconstruction that, when bare, is 0.44 J/m² above the other. The work to part assumes that the face has time to rebuild as it's bared, and would be 0.73 J/m² if it hadn't.", "The face's reconstructions come from short searches, so the film or the bare face may prefer yet another.", "To fit the cell, the film's area is reduced by over 5%, and it's strained by over 7% in one direction, far more than a thick film would hold. The metal's surface energy is that strained film's. The comparison with measurements used unstrained ones, so it doesn't test this one.", "The work to part, the contact angle and any cap on the work of adhesion are the strained film's too. A thick film or a drop would shed the strain, and its values would need a less strained cell."], "why_null": "work_to_part_by_PET_MAD_J_per_m2 wasn't calculated for the slabs that give the work to part."}, "run_times": ["search of a film's placings with PET-MAD (156 atoms): 211 s on 16 vCPUs (AMD EPYC).", "r²SCAN+rVV10 relaxation of a slab, 5 runs (28 to 156 atoms): 28 to 204 s each on 16 vCPUs (AMD EPYC).", "r²SCAN+rVV10 single point of a bare slab, 2 runs (128 atoms): 39 to 55 s each on 16 vCPUs (AMD EPYC, Intel Xeon).", "r²SCAN+rVV10 single point of a bare film in the DFT code, 2 runs (28 atoms): 22 to 50 s each on 16 vCPUs (AMD EPYC, Intel Xeon).", "r²SCAN+rVV10 single point of a joined cell, 2 runs (156 atoms): 134 to 136 s each on 16 vCPUs (Intel Xeon).", "r²SCAN+rVV10 single point of a crystal (16 atoms): 6 s on 16 vCPUs (Intel Xeon).", "HSE06 single point of a crystal (16 atoms): 14 s on 16 vCPUs (Intel Xeon).", "search of a film's placings with PET-MAD (156 atoms): 121 s on 16 vCPUs (AMD EPYC).", "r²SCAN+rVV10 relaxation of a joined cell (156 atoms): 322 s on 16 vCPUs (AMD EPYC).", "r²SCAN+rVV10 relaxation of a bare slab, 2 runs (128 atoms): 262 to 1,031 s each on 16 vCPUs (Intel Xeon).", "r²SCAN+rVV10 relaxation of a bare film in the DFT code, 2 runs (28 atoms): 50 to 161 s each on 16 vCPUs (Intel Xeon).", "r²SCAN+rVV10 relaxation of a metal's crystal and slab, 2 runs (8 atoms): 7 to 41 s each on 16 vCPUs (AMD EPYC)."]}